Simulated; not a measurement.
{"molecule": "ZrMeCl2", "what": "How dichloro(methyl)zirconium ionises, takes up an electron and breaks into ions, in the gas", "formula": "CH3Cl2Zr", "ligands": {"Me": "methyl"}, "about": "Each species is calculated as one molecule in vacuum, in its lowest form found. Molecules are chosen to fill series, and some have never been made.", "series": ["The ions of MMeCl2, in the gas", "The ions of ZrCl2X, in the gas", "The ions of ZrMeX2, in the gas", "The ions of ZrMe₃₋ₙClₙ, in the gas", "The ions of ZrMeClₙ, in the gas", "Ions by the loss of Me from MMeCl2, in the gas", "Ions by the loss of X from ZrCl2X, in the gas", "Ions by the loss of Me from ZrMeX2, in the gas", "Ions by the loss of Me from ZrMeClₙ, in the gas", "Ions by the loss of Cl from MMeCl2, in the gas", "Ions by the loss of Cl from ZrCl2X, in the gas", "Ions by the loss of X from ZrMeX2, in the gas", "Ions by the loss of Cl from ZrMeClₙ, in the gas"], "method": {"program": "PySCF 2.15.1, with density fitting. Our own code converges most of its orbitals, by direct minimisation, moves the atoms, and does some of its sums in a faster order.", "structures": "Relaxed in ωB97X-D3(BJ) and def2-TZVP (def2-SVP on C and H past 12 atoms), with core potentials beyond Kr, and with diffuse s and p functions for an anion. Differences of its forces gave the harmonic vibrations. Hirshfeld's charges and spins rest on spherical, spin-restricted Hartree–Fock atoms in their ground configurations, with fractional fillings.", "search": "A neutral's shapes, conformers and spins were searched with the learned potential OrbMol-v2, and then with DFT. Each ion was relaxed in its likely spins, first in def2-SVP, from the neutral's structure, from forms that the potential proposed and, with up to 8 atoms, from stretched and bent ones. It's the lowest form that any start reached, even if its bonds changed. Other isomers weren't searched for, and may lie lower.", "energies": "Differences of single points on those structures, with all electrons and scalar relativity (X2C), in x2c-TZVPPall with diffuse s, p and d functions (on H, x2c-TZVPall with a diffuse s). Each electronic state is the lowest found in ωB97X-D3(BJ), and the other methods start from it. Open shells are unrestricted, and so is a singlet where that was found to lower it. The main method is ωB97M-V, whose VV10 term is added after convergence, and B2GP-PLYP is a double hybrid. Each species has the spin that is lowest in ωB97M-V, unless all three other functionals put another lower. PBE0, and r²SCAN more so, tend to spread a hole or an extra electron too widely, which makes such ions too stable. An anion counts only if it holds its electron, in ωB97M-V and at its own structure, since the energy of one that doesn't depends on the basis.", "CCSD(T)": "On BHandHLYP's determinant of the same state, in x2c-QZVPPall with diffuse s to f functions (on H, x2c-TZVPPall with diffuse s and p). The empty orbitals are cut to the natural ones with fillings over about 10⁻⁴, and MP2 adds the rest. The valence is correlated, with the outer core of groups 1 to 12 and the filled d shell of groups 13 and 14. It isn't extrapolated to a complete basis.", "shared_terms": "Every method's value includes the same spin–orbit shift, from two-component X2C with Boettger's screening, in a split-valence basis, with 30% exact and 70% non-collinear Slater exchange, whose spin part is scaled where a transition metal's spin would otherwise change. In tests that scaling itself lowered a state by up to 0.14 eV (2% of an ionisation energy), and which states had it isn't recorded. The shift can also miss much of a degenerate level's lowering, which matters most in small radicals of heavy metals. Adiabatic values and thresholds are for 0 K, with the same unscaled zero-point energies. Vertical ones have none. An affinity is positive where the anion lies below the neutral.", "neutrals_whose_search_was_refined_in_PBE0-D3(BJ)_in_dft": ["ZrMeCl2", "ZrCl2", "CH3"]}, "checks_against_measurements": ["On 24 measured vertical ionisation energies of transition metals' compounds (d⁰ and d¹⁰ halides and oxides, metallocenes and two carbonyls), ωB97M-V is off by a mean of 0.22 eV (2.3%), which passes the limit of 5% that was set beforehand, as do its trends. It had no case like this one, so this counts as unchecked.", "On 23 measured adiabatic ionisation energies of transition metals' compounds (small oxides, carbonyls, Cp compounds and three monofluorides), ωB97M-V is off by a mean of 0.22 eV (2.9%), which passes the limit of 5% that was set beforehand, as do its trends. It had no case like this one, so this counts as unchecked.", "On 36 measured adiabatic electron affinities of transition metals' compounds (mostly oxides and carbonyls, with only two halides), ωB97M-V is off by a mean of 0.20 eV (9.8%), which passes the limit of 12% that was set beforehand, as do its trends. It had no case like this one, so this counts as unchecked.", "On 14 measured vertical detachment energies (two thirds of them of metal halides' closed-shell anions), ωB97M-V is off by a mean of 0.13 eV (2.7%), but that is too few to judge. It gave no value for 1 more. Its mean signed error is -2.0%, and its largest is 0.22 eV. Its differences between related molecules are 17% off, and 5 of the 5 that are clearly not zero have the right sign. The other methods' mean errors are PBE0-D3(BJ) 11.1% on 14, r²SCAN-D4 15.0% on 14, B2GP-PLYP-D3(BJ) 5.4% on 14, CCSD(T) 1.2% on 14.", "On 16 measured thresholds of dissociative ionisation (of halomethanes, three hydrides and three carbonyls), ωB97M-V is off by a mean of 0.25 eV (2.1%), which passes the limit of 3% that was set beforehand, as do its trends. It had no case like this one, so this counts as unchecked.", "Vertical affinities and the other thresholds have no check of their own."], "check_of_the_search": "120 of these molecules, of up to 25 atoms, were drawn at random and calculated again from other starts, with twice the search. Of 63 main-group ones, 59 kept their ionisation energies and adiabatic affinity within 0.05 eV (about 0.5% of an ionisation energy), and in 1 a value changed by over 0.2 eV or only one search found the ion. Of 57 with a transition metal, 54 kept their ionisation energies and adiabatic affinity within 0.05 eV (about 0.5% of an ionisation energy), and in none a value changed by over 0.2 eV or only one search found the ion.", "check_in_a_second_code": "Psi4 1.11 repeated ωB97M-V's single points for 56 small molecules drawn at random, from its own first guess and with no search for the electronic state. Of 99 adiabatic ionisation energies and affinities, 88 agree within 0.02 eV (about 0.2% of an ionisation energy, or 1% of an affinity), and 9 differ by over 0.1 eV. In 8 of those Psi4's total energies are the higher, as they would be if it stopped in a higher state. The median difference is 0.3 meV. ", "doubts": ["Some of these results are doubtful; see the notes after them."], "ionisation": {"vertical_ionisation_energy": {"eV": {"ωB97M-V": 7.63, "PBE0-D3(BJ)": 7.61, "r²SCAN-D4": 7.57, "B2GP-PLYP-D3(BJ)": 7.62, "CCSD(T)": 7.67}, "agreement": "They agree on its sign, and span 0.10 eV (1% of ωB97M-V's).", "of_which_eV": {"spin–orbit": 0.0}}, "adiabatic_ionisation_energy": {"eV": {"ωB97M-V": 7.32, "PBE0-D3(BJ)": 7.25, "r²SCAN-D4": 7.22, "B2GP-PLYP-D3(BJ)": 7.28, "CCSD(T)": 7.34}, "agreement": "They agree on its sign, and span 0.12 eV (2% of ωB97M-V's).", "of_which_eV": {"zero-point": 0.03, "spin–orbit": 0.0}}, "the_ion's_relaxation_from_the_neutral's_structure_in_ωB97M-V_eV": -0.34, "the_orbital_that_is_emptied_in_ωB97M-V": {"percent_on": {"Zr 4d": 69, "Zr 5s": 24, "beyond the free atoms' filled and partly filled shells": 4}, "rms_radius_Å": 1.6, "without_that_electron_it_is_a": "singlet"}}, "attachment": {"vertical_electron_affinity": {"eV": {"ωB97M-V": 1.0, "PBE0-D3(BJ)": 0.87, "r²SCAN-D4": 0.8, "B2GP-PLYP-D3(BJ)": 1.0, "CCSD(T)": 1.11}, "agreement": "They agree on its sign, and span 0.31 eV (31% of ωB97M-V's).", "of_which_eV": {"spin–orbit": 0.0}}, "adiabatic_electron_affinity": {"eV": {"ωB97M-V": 1.09, "PBE0-D3(BJ)": 0.99, "r²SCAN-D4": 1.01, "B2GP-PLYP-D3(BJ)": 1.07, "CCSD(T)": 1.19}, "agreement": "They agree on its sign, and span 0.20 eV (18% of ωB97M-V's).", "of_which_eV": {"zero-point": 0.02, "spin–orbit": 0.0}}, "anion's_vertical_detachment_energy": {"eV": {"ωB97M-V": 1.14, "PBE0-D3(BJ)": 1.07, "r²SCAN-D4": 1.07, "B2GP-PLYP-D3(BJ)": 1.12, "CCSD(T)": 1.24}, "agreement": "They agree on its sign, and span 0.17 eV (15% of ωB97M-V's).", "of_which_eV": {"spin–orbit": 0.0}}, "the_ion's_relaxation_from_the_neutral's_structure_in_ωB97M-V_eV": -0.07, "the_extra_electron's_orbital_in_the_relaxed_anion_in_ωB97M-V": {"percent_on": {"Zr 4d": 62, "Zr 5s": 34}, "rms_radius_Å": 2.0, "without_that_electron_it_is_a": "doublet"}}, "breaking": {"a_threshold_is": "The least energy that an electron has to bring, for two parts at rest in their lowest forms. An ion can appear later than that, since no barrier or rate of breaking is calculated, and attachment happens only at the molecule's resonances, which aren't calculated either. A negative threshold means that the step gives out energy. To break a bond into neutrals or an ion pair, an electron usually has to excite the molecule first, which can take several eV more than the energy given. Only the breaks that are listed were calculated, and another, such as one within a ligand or the loss of H2 or HX, may need less.", "breaks": [{"parts": [{"species": "ZrCl2", "name": "zirconium dichloride", "spins": {"ZrCl2": "triplet", "ZrCl2⁺": "doublet", "ZrCl2⁻": "doublet"}, "in_ωB97M-V_eV": {"adiabatic ionisation energy": 7.2, "adiabatic electron affinity": 1.56}}, {"species": "CH3", "name": "methyl radical", "spins": {"CH3": "doublet", "CH3⁺": "singlet", "CH3⁻": "singlet"}, "in_ωB97M-V_eV": {"adiabatic ionisation energy": 9.74, "adiabatic electron affinity": 0.05}}], "thresholds": [{"bond dissociation energy at 0 K": "ZrMeCl2 → ZrCl2 + CH3", "eV": {"ωB97M-V": 3.17, "PBE0-D3(BJ)": 3.08, "r²SCAN-D4": 2.98, "B2GP-PLYP-D3(BJ)": 3.12, "CCSD(T)": 3.16}, "agreement": "They agree on its sign, and span 0.19 eV (6% of ωB97M-V's).", "of_which_eV": {"zero-point": -0.11, "spin–orbit": -0.01}}, {"dissociative ionisation": "e⁻ + ZrMeCl2 → ZrCl2⁺ + CH3 + 2 e⁻", "eV": {"ωB97M-V": 10.37, "PBE0-D3(BJ)": 10.31, "r²SCAN-D4": 10.18, "B2GP-PLYP-D3(BJ)": 10.35, "CCSD(T)": 10.42}, "agreement": "They agree on its sign, and span 0.24 eV (2% of ωB97M-V's).", "of_which_eV": {"zero-point": -0.1, "spin–orbit": 0.0}, "dissociation_energy_of_ZrMeCl2⁺_into_these_in_ωB97M-V_eV": 3.06}, {"dissociative ionisation": "e⁻ + ZrMeCl2 → ZrCl2 + CH3⁺ + 2 e⁻", "eV": {"ωB97M-V": 12.91, "PBE0-D3(BJ)": 13.08, "r²SCAN-D4": 13.13, "B2GP-PLYP-D3(BJ)": 12.89, "CCSD(T)": 12.97}, "agreement": "They agree on its sign, and span 0.24 eV (2% of ωB97M-V's).", "of_which_eV": {"zero-point": -0.07, "spin–orbit": -0.01}, "dissociation_energy_of_ZrMeCl2⁺_into_these_in_ωB97M-V_eV": 5.59}, {"dissociative attachment": "e⁻ + ZrMeCl2 → ZrCl2⁻ + CH3", "eV": {"ωB97M-V": 1.62, "PBE0-D3(BJ)": 1.82, "r²SCAN-D4": 1.65, "B2GP-PLYP-D3(BJ)": 1.65, "CCSD(T)": 1.58}, "agreement": "They agree on its sign, and span 0.24 eV (15% of ωB97M-V's).", "of_which_eV": {"zero-point": -0.12, "spin–orbit": -0.03}, "dissociation_energy_of_ZrMeCl2⁻_into_these_in_ωB97M-V_eV": 2.71}, {"dissociative attachment": "e⁻ + ZrMeCl2 → ZrCl2 + CH3⁻", "eV": {"ωB97M-V": 3.12, "PBE0-D3(BJ)": 3.16, "r²SCAN-D4": 3.11, "B2GP-PLYP-D3(BJ)": 3.17, "CCSD(T)": 3.11}, "agreement": "They agree on its sign, and span 0.06 eV (2% of ωB97M-V's).", "of_which_eV": {"zero-point": -0.14, "spin–orbit": -0.01}, "dissociation_energy_of_ZrMeCl2⁻_into_these_in_ωB97M-V_eV": 4.21}, {"ion pair": "e⁻ + ZrMeCl2 → ZrCl2⁺ + CH3⁻ + e⁻", "eV": {"ωB97M-V": 10.32, "PBE0-D3(BJ)": 10.38, "r²SCAN-D4": 10.31, "B2GP-PLYP-D3(BJ)": 10.4, "CCSD(T)": 10.36}, "agreement": "They agree on its sign, and span 0.09 eV (1% of ωB97M-V's).", "of_which_eV": {"zero-point": -0.13, "spin–orbit": 0.0}}]}, {"parts": [{"species": "ZrMeCl", "name": "chloro(methyl)zirconium", "spins": {"ZrMeCl": "triplet", "ZrMeCl⁺": "doublet", "ZrMeCl⁻": "doublet"}, "in_ωB97M-V_eV": {"adiabatic ionisation energy": 6.62, "adiabatic electron affinity": 1.1}}, {"species": "Cl", "name": "chlorine atom", "spins": {"Cl": "doublet", "Cl⁺": "triplet", "Cl⁻": "singlet"}, "in_ωB97M-V_eV": {"adiabatic ionisation energy": 12.99, "adiabatic electron affinity": 3.59}}], "thresholds": [{"bond dissociation energy at 0 K": "ZrMeCl2 → ZrMeCl + Cl", "eV": {"ωB97M-V": 5.41, "PBE0-D3(BJ)": 5.31, "r²SCAN-D4": 5.37, "B2GP-PLYP-D3(BJ)": 5.43, "CCSD(T)": 5.43}, "agreement": "They agree on its sign, and span 0.12 eV (2% of ωB97M-V's).", "of_which_eV": {"zero-point": -0.04, "spin–orbit": -0.04}}, {"dissociative ionisation": "e⁻ + ZrMeCl2 → ZrMeCl⁺ + Cl + 2 e⁻", "eV": {"ωB97M-V": 12.02, "PBE0-D3(BJ)": 11.97, "r²SCAN-D4": 12.03, "B2GP-PLYP-D3(BJ)": 12.05, "CCSD(T)": 12.09}, "agreement": "They agree on its sign, and span 0.12 eV (1% of ωB97M-V's).", "of_which_eV": {"zero-point": -0.03, "spin–orbit": -0.04}, "dissociation_energy_of_ZrMeCl2⁺_into_these_in_ωB97M-V_eV": 4.71}, {"dissociative ionisation": "e⁻ + ZrMeCl2 → ZrMeCl + Cl⁺ + 2 e⁻", "eV": {"ωB97M-V": 18.39, "PBE0-D3(BJ)": 18.29, "r²SCAN-D4": 18.4, "B2GP-PLYP-D3(BJ)": 18.31, "CCSD(T)": 18.33}, "agreement": "They agree on its sign, and span 0.11 eV (1% of ωB97M-V's).", "of_which_eV": {"zero-point": -0.04, "spin–orbit": -0.01}, "dissociation_energy_of_ZrMeCl2⁺_into_these_in_ωB97M-V_eV": 11.08}, {"dissociative attachment": "e⁻ + ZrMeCl2 → ZrMeCl⁻ + Cl", "eV": {"ωB97M-V": 4.3, "PBE0-D3(BJ)": 4.42, "r²SCAN-D4": 4.47, "B2GP-PLYP-D3(BJ)": 4.43, "CCSD(T)": 4.21}, "agreement": "They agree on its sign, and span 0.26 eV (6% of ωB97M-V's).", "of_which_eV": {"zero-point": -0.08, "spin–orbit": -0.06}, "dissociation_energy_of_ZrMeCl2⁻_into_these_in_ωB97M-V_eV": 5.4}, {"dissociative attachment": "e⁻ + ZrMeCl2 → ZrMeCl + Cl⁻", "eV": {"ωB97M-V": 1.82, "PBE0-D3(BJ)": 1.79, "r²SCAN-D4": 1.8, "B2GP-PLYP-D3(BJ)": 1.92, "CCSD(T)": 1.91}, "agreement": "They agree on its sign, and span 0.13 eV (7% of ωB97M-V's).", "of_which_eV": {"zero-point": -0.04, "spin–orbit": 0.0}, "dissociation_energy_of_ZrMeCl2⁻_into_these_in_ωB97M-V_eV": 2.91}, {"ion pair": "e⁻ + ZrMeCl2 → ZrMeCl⁺ + Cl⁻ + e⁻", "eV": {"ωB97M-V": 8.44, "PBE0-D3(BJ)": 8.45, "r²SCAN-D4": 8.46, "B2GP-PLYP-D3(BJ)": 8.54, "CCSD(T)": 8.57}, "agreement": "They agree on its sign, and span 0.13 eV (2% of ωB97M-V's).", "of_which_eV": {"zero-point": -0.03, "spin–orbit": 0.0}}]}], "notes": ["In ωB97M-V the lowest dissociative ionisation here is e⁻ + ZrMeCl2 → ZrCl2⁺ + CH3 + 2 e⁻, at 10.37 eV. It's the lowest in the other methods too.", "In ωB97M-V the lowest dissociative attachment here is e⁻ + ZrMeCl2 → ZrCl2⁻ + CH3, at 1.62 eV. Another is lower in PBE0-D3(BJ)."]}, "structures": [{"species": "ZrMeCl2", "spin": "doublet", "⟨S²⟩_in_ωB97M-V": 0.75, "in_ωB97X-D3(BJ)": {"parts": [{"part": "Zr", "count": 1, "Hirshfeld_charge_e": 0.61, "Hirshfeld_spin": 0.95}, {"part": "Me", "count": 1, "distances_Å": {"Zr–C": 2.197}, "Hirshfeld_charge_e": -0.18, "Hirshfeld_spin": 0.02}, {"part": "Cl", "count": 2, "distances_Å": {"Zr–Cl": 2.347}, "Hirshfeld_charge_e": -0.22, "Hirshfeld_spin": 0.01}], "angles_degrees": {"C–Zr–Cl": [116], "Cl–Zr–Cl": [128]}, "zero_point_energy_eV": 0.975, "harmonic_wavenumbers_cm⁻¹": "41 60 88 120 366 378 399 496 520 1188 1422 1426 3014 3093 3123", "atoms_Å": "Zr 0.000 0.000 0.000; C 0.132 -0.129 -2.190; H -0.425 0.672 -2.689; H 1.167 -0.107 -2.549; H -0.308 -1.085 -2.509; Cl -1.967 0.957 0.849; Cl 1.944 -0.590 1.174"}}, {"species": "ZrMeCl2⁺", "spin": "singlet", "spins_relaxed": ["singlet", "triplet"], "starts_relaxed": {"by the learned potential": 26, "by DFT": 8}, "in_ωB97X-D3(BJ)": {"parts": [{"part": "Zr", "count": 1, "Hirshfeld_charge_e": 1.07}, {"part": "Me", "count": 1, "distances_Å": {"Zr–C": 2.119}, "Hirshfeld_charge_e": 0.0}, {"part": "Cl", "count": 2, "distances_Å": {"Zr–Cl": 2.256}, "Hirshfeld_charge_e": -0.04}], "angles_degrees": {"C–Zr–Cl": [104], "Cl–Zr–Cl": [111]}, "zero_point_energy_eV": 1.001, "harmonic_wavenumbers_cm⁻¹": "101 106 122 144 393 462 467 534 578 1216 1382 1398 3012 3100 3129", "atoms_Å": "Zr 0.000 0.000 0.000; C -0.144 0.218 -2.102; H -0.725 1.124 -2.328; H -0.652 -0.661 -2.522; H 0.835 0.311 -2.584; Cl 1.119 1.839 0.675; Cl 1.263 -1.848 0.278"}}, {"species": "ZrMeCl2⁻", "spin": "singlet", "⟨S²⟩_in_ωB97M-V": 0.09, "spins_relaxed": ["singlet", "triplet"], "electronic_energies_of_other_low_spins_over_this_one_eV": {"triplet": {"ωB97M-V": 0.14, "PBE0-D3(BJ)": 0.01, "r²SCAN-D4": 0.03, "B2GP-PLYP-D3(BJ)": 0.17}}, "starts_relaxed": {"by the learned potential": 44, "by DFT": 14}, "in_ωB97X-D3(BJ)": {"parts": [{"part": "Zr", "count": 1, "Hirshfeld_charge_e": 0.04, "Hirshfeld_spin": 0.0}, {"part": "Me", "count": 1, "distances_Å": {"Zr–C": 2.241}, "Hirshfeld_charge_e": -0.34, "Hirshfeld_spin": 0.0}, {"part": "Cl", "count": 2, "distances_Å": {"Zr–Cl": 2.417}, "Hirshfeld_charge_e": -0.35, "Hirshfeld_spin": 0.0}], "angles_degrees": {"C–Zr–Cl": [110, 117], "Cl–Zr–Cl": [132]}, "zero_point_energy_eV": 0.952, "harmonic_wavenumbers_cm⁻¹": "66 76 83 99 298 340 378 411 479 1123 1426 1436 2989 3060 3096", "atoms_Å": "Zr 0.000 0.000 0.000; C 0.047 -0.192 -2.232; H -0.276 0.762 -2.674; H 1.030 -0.444 -2.648; H -0.664 -0.975 -2.534; Cl -2.209 0.648 0.737; Cl 2.049 -0.445 1.194"}}], "notes_on_the_results": {"doubts": ["The triplet of ZrMeCl2⁻ lies too close to its singlet to be sure of its spin.", "The singlet of ZrMeCl lies too close to its triplet to be sure of its spin.", "In the reference determinant of B2GP-PLYP-D3(BJ), ZrMeCl⁻ is a mixture of spins (⟨S²⟩ is 1.03, against 0.75 for a pure doublet), which makes B2GP-PLYP-D3(BJ) less sure."]}, "run_times": ["ωB97X-D3(BJ) relaxations of a neutral species, with its vibrations, and its single points in four functionals and with spin–orbit coupling, and its ions at that structure, its Hartree–Fock orbitals and its dipole in small fields, in PySCF, 5 runs (1 to 7 atoms): 20 to 1,007 s each on 4 vCPUs (AMD EPYC).", "CCSD(T) in a quadruple-zeta basis, in PySCF, 6 runs (7 atoms): 93 to 526 s each on 16 vCPUs (AMD EPYC).", "search over the ions' shapes, conformers and spins, with the learned potential OrbMol-v2, 4 runs (3 to 7 atoms): 17 to 39 s each on 4 vCPUs (AMD EPYC).", "ωB97X-D3(BJ) relaxations of a cation, with its vibrations, and its single points in four functionals and with spin–orbit coupling, in PySCF, 5 runs (1 to 7 atoms): 14 to 403 s each on 4 vCPUs (AMD EPYC).", "ωB97X-D3(BJ) relaxations of an anion, with its vibrations, and its single points in four functionals and with spin–orbit coupling, in PySCF, 5 runs (1 to 7 atoms): 13 to 1,005 s each on 4 vCPUs (AMD EPYC, Intel Xeon).", "CCSD(T) in a quadruple-zeta basis, in PySCF, 6 runs (3 to 6 atoms): 173 to 997 s each on 8 vCPUs (AMD EPYC, Intel Xeon).", "CCSD(T) in a quadruple-zeta basis, in PySCF, 6 runs (1 to 4 atoms): 6 to 14 s each on 4 vCPUs (AMD EPYC).", "search over shapes, conformers and spins, with the learned potential OrbMol-v2 (6 atoms): 23 s on 4 vCPUs (AMD EPYC).", "a repeat of two charges' ωB97M-V single points, for the orbital between them, in PySCF (7 atoms): 58 s on 4 vCPUs (Intel Xeon)."]}